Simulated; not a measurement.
{"material": "amorphous Er₀.₆Sc₀.₄O₁.₅ on InAlAs₂", "family": "amorphous insulators on silicon, germanium and other cubic channels", "design": {"channel": "InAlAs2", "host": "Er", "guest": "Sc", "share": 0.4, "nitrogen": 0}, "what": "one cell of amorphous Er₀.₆Sc₀.₄O₁.₅", "formula": "Er24Sc16O60", "method": "Quenched from the melt with the learned potential PET-MAD, which also gave the vibrations, and relaxed with its cell in r²SCAN (our DFT code). The gap with vibrations is from one snapshot, so its difference from the gap at rest is noisy. A gap is at Γ. It passes over one filled level for every 20 anions, and up to as many empty ones that are spread over fewer than ten atoms. The optical permittivity is from r²SCAN in VASP.", "check_against_measurements": {"summary": "This method failed its check, against internal photoemission from one group on 12 channels and photoemission from seven groups on silicon. Between channels, a change in the insulator's conduction edge over the channel's valence edge was 0.68 eV off (root mean square), where 0.5 was allowed and predicting no change gives 0.70. A change of insulator was 0.69 eV off for electrons, against 0.64, and 0.87 for holes, against 0.92. Without silica, both were about twice as far off as predicting no change. Against internal photoemission, the conduction edges of insulators other than silica lay 0.5 eV too low on silicon, on average, and 0.5 eV too high on germanium. Barriers for holes were 0.7 eV too high on average, and Al₂O₃'s and HfO₂'s on silicon 0.9 to 2.3 eV too high. Nine of the alloy channels weren't compared, SiGe among them. The channel's gap, which the barrier for electrons subtracts, is unchecked, as are the density, the permittivity and the bonds.", "properties": {}}, "known_limit": "Where our DFT code holds a lanthanide's 4f shell in the core, it uses pslibrary's PAW files with an added f projector. That projector was set by agreement with VASP, so a repeat in VASP isn't wholly independent.", "caveats": ["The learned potential treated Er as Y. DFT has Er with its 4f shell in the core, so the edges leave out any 4f levels.", "By our own rule, a cell is partly crystallised if its cations' strongest Bragg peak is over half a perfect crystal's. Glassy ones have 0.15 to 0.4 of it, and some lie between.", "The hybrid's gaps of these glasses can miss those of real films by about 2 eV either way. Silica's is 9.9 eV against a measured 8.9 (Afanas'ev and Stesmans, 2000)."], "quench_ps": 14.4, "partly_crystallised": false, "density_g_cm3": 7.116, "optical_permittivity_zz": 4.044, "gap_ev": {"r2scan": 4.362, "hse06": 5.39, "dielectric_dependent_pbe0": 6.108, "dielectric_dependent_pbe0_with_vibrations": 5.857}, "cations": {"Er": {"anions_around": 6.333, "median_bond_angstrom": 2.261}, "Sc": {"anions_around": 5.75, "median_bond_angstrom": 2.109}}, "largest_force_left_ev_angstrom": 0.053, "structure_from_learned_potential": {"lattice_angstrom": [[11.113, 0.0, 0.0], [0.0, 11.113, 0.0], [0.0, 0.0, 11.113]], "sites_fractional": [["O", 0.7166, 0.7253, 0.1144], ["Er", 0.7517, 0.0735, 0.2183], ["Er", 0.7829, 0.0853, 0.9245], ["Er", 0.6095, 0.5771, 0.202], ["O", 0.6519, 0.161, 0.3581], ["O", 0.7354, 0.1224, 0.7353], ["O", 0.9573, 0.9708, 0.3234], ["Er", 0.703, 0.7383, 0.4862], ["Er", 0.4944, 0.744, 0.7344], ["Sc", 0.5359, 0.4891, 0.912], ["O", 0.12, 0.0355, 0.5404], ["O", 0.4406, 0.345, 0.9974], ["Er", 0.1596, 0.9305, 0.234], ["Sc", 0.2241, 0.1996, 0.1347], ["O", 0.0357, 0.2658, 0.7541], ["O", 0.1968, 0.3758, 0.1967], ["O", 0.1685, 0.2795, 0.9701], ["O", 0.6976, 0.9021, 0.3463], ["Er", 0.8508, 0.2848, 0.6989], ["O", 0.1635, 0.1251, 0.2806], ["Sc", 0.094, 0.7008, 0.8064], ["Er", 0.0893, 0.5612, 0.1735], ["O", 0.0356, 0.7741, 0.1497], ["O", 0.8657, 0.9377, 0.569], ["O", 0.935, 0.7448, 0.8879], ["Sc", 0.5053, 0.1811, 0.0731], ["O", 0.4014, 0.2334, 0.2129], ["Sc", 0.5214, 0.5142, 0.4576], ["O", 0.4031, 0.9861, 0.4099], ["Er", 0.813, 0.5993, 0.9666], ["O", 0.6926, 0.1955, 0.0704], ["O", 0.8424, 0.1981, 0.5156], ["Sc", 0.3001, 0.5351, 0.678], ["O", 0.3478, 0.1153, 0.0217], ["O", 0.1807, 0.8197, 0.9081], ["O", 0.4579, 0.8168, 0.9391], ["O", 0.477, 0.4505, 0.289], ["Er", 0.8627, 0.8128, 0.2413], ["O", 0.1181, 0.0273, 0.0441], ["O", 0.5015, 0.7013, 0.3565], ["O", 0.5369, 0.121, 0.5888], ["Sc", 0.0053, 0.887, 0.9935], ["Er", 0.1786, 0.207, 0.6297], ["O", 0.8638, 0.2552, 0.2539], ["Sc", 0.3298, 0.2476, 0.8805], ["O", 0.9041, 0.7279, 0.4149], ["Er", 0.0024, 0.1552, 0.3926], ["O", 0.5724, 0.35, 0.511], ["O", 0.8166, 0.6784, 0.6403], ["Er", 0.7136, 0.0466, 0.5195], ["O", 0.8325, 0.4407, 0.5733], ["O", 0.6942, 0.4616, 0.0592], ["Sc", 0.3713, 0.4341, 0.1514], ["O", 0.4681, 0.5734, 0.0628], ["O", 0.1116, 0.557, 0.3861], ["O", 0.6154, 0.393, 0.7669], ["O", 0.0444, 0.7699, 0.6439], ["O", 0.34, 0.5075, 0.4993], ["O", 0.5828, 0.6145, 0.599], ["Er", 0.7503, 0.3424, 0.4133], ["O", 0.5762, 0.9899, 0.1231], ["O", 0.2775, 0.5997, 0.1994], ["O", 0.8418, 0.9512, 0.0808], ["O", 0.121, 0.5398, 0.7128], ["O", 0.3298, 0.7228, 0.6054], ["Er", 0.4924, 0.8841, 0.2777], ["Er", 0.2204, 0.3815, 0.395], ["Er", 0.4603, 0.1804, 0.401], ["Sc", 0.5625, 0.0243, 0.7388], ["O", 0.909, 0.2396, 0.9531], ["Er", 0.2891, 0.6699, 0.3892], ["Sc", 0.721, 0.5351, 0.6999], ["O", 0.8652, 0.4736, 0.8183], ["Er", 0.0487, 0.423, 0.8905], ["O", 0.3219, 0.2519, 0.5063], ["Er", 0.3137, 0.9628, 0.9066], ["O", 0.4036, 0.9298, 0.7279], ["O", 0.6365, 0.8742, 0.6276], ["Er", 0.9794, 0.5863, 0.5472], ["Sc", 0.0113, 0.8764, 0.4944], ["O", 0.327, 0.8489, 0.167], ["Er", 0.3153, 0.6941, 0.0244], ["O", 0.6794, 0.9217, 0.8643], ["O", 0.9425, 0.4758, 0.0688], ["O", 0.9496, 0.997, 0.8547], ["O", 0.1497, 0.5801, 0.9692], ["O", 0.3337, 0.3494, 0.7292], ["O", 0.488, 0.1604, 0.8309], ["Sc", 0.0648, 0.1396, 0.8959], ["O", 0.0758, 0.3078, 0.4906], ["O", 0.2225, 0.107, 0.8005], ["O", 0.6519, 0.6334, 0.8519], ["Er", 0.8356, 0.8518, 0.7365], ["Sc", 0.8255, 0.3315, 0.0878], ["Er", 0.2908, 0.9198, 0.56], ["O", 0.1807, 0.8313, 0.4084], ["Sc", 0.505, 0.2846, 0.6718], ["O", 0.6978, 0.5399, 0.3742], ["O", 0.3988, 0.5866, 0.8203], ["Sc", 0.6182, 0.8488, 0.0108]]}, "structure_after_r2scan": {"lattice_angstrom": [[10.944, 0.2, -0.146], [0.2, 11.106, 0.017], [-0.146, 0.017, 10.936]], "sites_fractional": [["O", 0.7225, 0.7214, 0.1175], ["Er", 0.7551, 0.0732, 0.2221], ["Er", 0.7732, 0.0909, 0.9167], ["Er", 0.6138, 0.5791, 0.2052], ["O", 0.6529, 0.1606, 0.3617], ["O", 0.7164, 0.1416, 0.7264], ["O", 0.9457, 0.9765, 0.3197], ["Er", 0.6931, 0.7388, 0.4805], ["Er", 0.4885, 0.7384, 0.7363], ["Sc", 0.5431, 0.4866, 0.9189], ["O", 0.1213, 0.041, 0.5403], ["O", 0.4411, 0.3455, 0.9961], ["Er", 0.1544, 0.9335, 0.23], ["Sc", 0.2249, 0.2042, 0.1381], ["O", 0.0394, 0.2712, 0.7505], ["O", 0.197, 0.3829, 0.197], ["O", 0.1668, 0.2771, 0.9691], ["O", 0.6931, 0.8985, 0.3424], ["Er", 0.8502, 0.2905, 0.7038], ["O", 0.1541, 0.1238, 0.2759], ["Sc", 0.0958, 0.6954, 0.809], ["Er", 0.092, 0.5682, 0.1709], ["O", 0.035, 0.7767, 0.1518], ["O", 0.8681, 0.9458, 0.5757], ["O", 0.9324, 0.7426, 0.8882], ["Sc", 0.5086, 0.1755, 0.0707], ["O", 0.402, 0.2351, 0.2126], ["Sc", 0.5239, 0.5074, 0.4591], ["O", 0.4008, 0.9891, 0.4006], ["Er", 0.8164, 0.5999, 0.9688], ["O", 0.6973, 0.1953, 0.0711], ["O", 0.8444, 0.1988, 0.5217], ["Sc", 0.3056, 0.5207, 0.6787], ["O", 0.3452, 0.1128, 0.0258], ["O", 0.181, 0.8167, 0.9066], ["O", 0.4632, 0.8148, 0.9452], ["O", 0.4983, 0.4425, 0.287], ["Er", 0.8599, 0.8141, 0.2421], ["O", 0.1151, 0.0224, 0.0381], ["O", 0.5018, 0.7044, 0.3496], ["O", 0.5216, 0.112, 0.5892], ["Sc", 0.9988, 0.8868, 0.9902], ["Er", 0.1805, 0.2095, 0.6264], ["O", 0.8633, 0.2529, 0.2577], ["Sc", 0.3312, 0.2411, 0.8803], ["O", 0.8997, 0.7321, 0.4165], ["Er", 0.0015, 0.1551, 0.3967], ["O", 0.5785, 0.3433, 0.5214], ["O", 0.8131, 0.6781, 0.6351], ["Er", 0.7128, 0.0546, 0.5272], ["O", 0.8329, 0.4398, 0.5755], ["O", 0.6977, 0.4645, 0.0581], ["Sc", 0.3769, 0.4321, 0.1546], ["O", 0.4696, 0.5712, 0.0669], ["O", 0.1082, 0.568, 0.3857], ["O", 0.6339, 0.3917, 0.7783], ["O", 0.038, 0.763, 0.6437], ["O", 0.3399, 0.505, 0.495], ["O", 0.5772, 0.6157, 0.5989], ["Er", 0.7513, 0.3397, 0.4145], ["O", 0.5767, 0.9936, 0.1233], ["O", 0.2812, 0.603, 0.2037], ["O", 0.8315, 0.9486, 0.0753], ["O", 0.1254, 0.533, 0.7121], ["O", 0.3319, 0.7295, 0.5959], ["Er", 0.489, 0.8864, 0.2702], ["Er", 0.2084, 0.3891, 0.395], ["Er", 0.4576, 0.1804, 0.4024], ["Sc", 0.553, 0.0105, 0.7384], ["O", 0.9015, 0.2402, 0.9398], ["Er", 0.2866, 0.6732, 0.3954], ["Sc", 0.7227, 0.5384, 0.7001], ["O", 0.8722, 0.4815, 0.8194], ["Er", 0.0535, 0.4248, 0.8897], ["O", 0.3093, 0.2515, 0.4925], ["Er", 0.3101, 0.9579, 0.9168], ["O", 0.3964, 0.9245, 0.7327], ["O", 0.6363, 0.8738, 0.6257], ["Er", 0.9746, 0.5858, 0.5468], ["Sc", 0.0085, 0.8744, 0.496], ["O", 0.3217, 0.8556, 0.1556], ["Er", 0.3173, 0.6948, 0.0278], ["O", 0.6834, 0.9238, 0.8591], ["O", 0.9486, 0.4728, 0.0688], ["O", 0.9404, 0.9994, 0.8494], ["O", 0.1528, 0.5806, 0.9706], ["O", 0.3486, 0.3401, 0.7255], ["O", 0.501, 0.15, 0.8521], ["Sc", 0.0618, 0.1378, 0.8896], ["O", 0.0674, 0.3138, 0.488], ["O", 0.2253, 0.1052, 0.799], ["O", 0.6525, 0.6356, 0.8528], ["Er", 0.8328, 0.8461, 0.7329], ["Sc", 0.8292, 0.3294, 0.0862], ["Er", 0.295, 0.926, 0.5528], ["O", 0.1795, 0.8387, 0.4067], ["Sc", 0.5344, 0.2711, 0.689], ["O", 0.702, 0.541, 0.3809], ["O", 0.3985, 0.5864, 0.8206], ["Sc", 0.6294, 0.8535, 0.0116]]}, "run_times": ["r²SCAN and HSE06 on the channel's crystal in our DFT code (8 atoms): 322 s on 16 vCPUs (Intel Xeon).", "melt, quench and vibrations of the glass with PET-MAD, 6 runs (100 atoms): 1,440 to 1,552 s each on 4 vCPUs (AMD EPYC).", "r²SCAN relaxation of the glass in our DFT code, 6 runs (100 atoms): 125 to 453 s each on 16 vCPUs (AMD EPYC, Intel Xeon).", "levels of the glass in our DFT code, once with HSE06 and twice with dielectric-dependent PBE0, 6 runs (100 atoms): 222 to 669 s each on 16 vCPUs (AMD EPYC, Intel Xeon).", "melt and quench of the insulator on the channel with PET-MAD, 10 runs (240 atoms): 545 to 1,238 s each on 16 vCPUs (AMD EPYC, Intel Xeon).", "r²SCAN relaxation of the stack in our DFT code, 10 runs (240 atoms): 310 to 1,256 s each on 16 vCPUs (Intel Xeon)."]}